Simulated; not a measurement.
{"formula": "Cs4RbK3Cl8", "space_group": "R-3m", "property": "spin–orbit splittings at the band edges", "method": {"name": "r²SCAN with spin–orbit coupling", "program": "dft", "known_error": "In our tests on 11 semiconductors with no atom heavier than tellurium, r²SCAN's split-off energies were typically 5% under the measured ones (in Carrier and Wei, arXiv:cond-mat/0403409), while its gaps are usually too narrow, and its spin splittings have had only one test against measurement (Sakano et al., arXiv:1205.3005)."}, "notes": ["The bands, and so the gap, were made self-consistent with spin–orbit coupling, with no atom moved.", "The crystal has an inversion, which with time reversal keeps every level twofold, so no band's spins are split.", "The remaining notes are on the crystal's structure and ground state.", "The gap of a halide in r²SCAN+rVV10 is typically 25 to 35% too narrow, by our tests."], "values": {"r²SCAN_gap_without_the_coupling_eV": 5.62, "r²SCAN_gap_with_the_coupling_eV": 5.57, "valence_top_at": "Γ", "conduction_bottom_at": "Γ", "valence_spin_splitting_meV": 0, "valence_spin_splitting_coefficient_α_eV_Å": 0, "conduction_spin_splitting_meV": 0, "conduction_spin_splitting_coefficient_α_eV_Å": 0}, "structure": {"cell": {"a": 9.284, "c": 23.255}, "sites": [["Cs", "3a", 0, 0, 0], ["Cs", "9e", 0.5, 0, 0], ["Rb", "3b", 0, 0, 0.5], ["K", "9d", 0.5, 0, 0.5], ["Cl", "6c", 0, 0, 0.2405], ["Cl", "18h", 0.1636, 0.8364, 0.0918]], "relaxed_in": "r²SCAN+rVV10", "starting_structure": "a calculated one from the Alexandria database"}, "ground_state": {"method": "r²SCAN+rVV10", "program": "dft", "energy_above_hull_meV_per_atom": 31, "magnetic_order": "none"}, "notes_on_the_results": {"notes": ["Without the coupling, neither edge is a threefold level that lies clear of the other bands, so no split-off energy is given."]}, "run_times": {"this_property": ["r²SCAN single point, 2 runs (16 atoms): 22 s (4×4×4 k-mesh) and 24 s (16 k-points) on 4 vCPUs (Intel Xeon).", "r²SCAN single point with band energies (16 atoms, 16 k-points, bands at 30 k-points): 30 s on 16 vCPUs (Intel Xeon).", "r²SCAN single point with band energies (16 atoms, 16 k-points, bands at 3 k-points): 24 s on 4 vCPUs (Intel Xeon).", "r²SCAN+SOC single point with band energies (16 atoms, 16 k-points, with a search for the band edges over many further k-points): 15 s on 16 vCPUs (Intel Xeon).", "Together these used 17 vCPU-minutes."]}}